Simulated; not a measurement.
{"material": "amorphous HfAl₂O₅", "defect": "interstitial H", "method": "These results are calculated by density functional theory, in the hybrid HSE06 unless a key names another functional. The film is modelled by 6 periodic cells, with no surface, which were chosen from 8 for a low energy and a wide gap. First the learned potential PET-MAD-S 1.6 quenched them from the melt at about 70 K/ps, with springs to keep hot anions from pairing. r²SCAN then aged each by keeping whichever of over 100 local disturbances lowered it, and r²SCAN+rVV10 relaxed it to zero stress. Plain r²SCAN then relaxed its atoms once more. Each site is a random hollow of a cell. The film only relaxes about the defect, and isn't melted or annealed with it, so an impurity that was there during growth may be bonded otherwise. The search can move the defect by a bond or more, and to another place at each charge. Our plane-wave PAW DFT code relaxed each charge at fixed volume and spin, first in r²SCAN (500 eV) from distorted starts and from the neighbouring charges' structures, and then in HSE06 (450 eV) from the best of those, at the k-point (¼, ¼, ¼), with Γ too for the band edges. Spin–orbit coupling and zero-point motion are left out. Charged cells have Kumagai and Oba's correction, and vertical levels that of Gake et al., both in our own code, with the film's dielectric constants from perturbation theory in r²SCAN, at Γ in one to three of its cells.", "known_error": "In our tests, mostly on vacancies, H and main-group guests in oxides and nitrides, a site's thermodynamic level in HSE06 moved by 0.05 eV in VASP at the same structures (root mean square), by 0.2 in a cell four times as large, and by 0.2 with 60% more starts, which moved a mean of six sites by 0.1. Most hardly moved, and a few by 1 eV or more. Those starts moved HSE06's vertical levels by 0.4 eV, and formation energies in both HSE06 and r²SCAN by 0.2, apart from two sites in Si₃N₄. Where we compared them, HSE06's gaps of such cells lay from about 1.5 eV under measured ones (SiO₂ and AlN) to about 1 over (Nb₂O₅), so whether a level near an edge is in a real film's gap isn't settled.", "check_against_measurements": "In HSE06, eleven vertical levels in amorphous oxides were 0.9 eV from measured absorption, photoemission and detrapping energies (root mean square), which misses our bar of 0.6, though an absorption also has the attraction that these leave out. The error in a change was 1.2 eV, against 2.1 for predicting none. HSE06's thermodynamic levels in two silicate glasses failed against redox potentials in melts: under 80% of pairs were in order, and changes were worse than predicting none. A melt compensates each charge and these cells don't, and the errors follow the defect's charge, by about 1 eV for each unit.", "definitions": "A level is the Fermi level at which two relaxed charges are equal in energy, whatever barrier lies between them. A vertical level keeps the atoms of its first charge, and has no attraction between electron and hole. Each method's edges are its own highest filled and lowest empty levels of the same cell with nothing added. They can be tail states, and they and the film's own traps can lie on the miscoordinated atoms that a fast quench leaves. U is the level at which a charge gains an electron less that at which it loses one. It is given only at sites where every carrier is on or beside the defect, so its mean needn't be the difference of the mean levels. A carrier counts as spread if under about half of it lies in a sphere of 15 atoms' volume. So small a cell can't hold a shallow, hydrogen-like state. A state with no unpaired electron is spin-restricted. Each method has its own state of each charge, which is the lowest that it found, except that one with a spread carrier has to be 0.7 eV lower to count, and one with a carrier trapped elsewhere 0.5 eV. Charges that weren't tried can be lower, as the film itself can trap further carriers. A bond is any contact within 0.45 Å of the covalent radii's sum that no third atom bridges at over 80°. Formation energies have the Fermi level at the method's own valence edge, and exchange atoms with H₂ molecules. They leave out what the glass itself gained, where undoing the defect shows a gain.", "charges_tried": ["+1", "0", "−1"], "sites": 12, "levels": [{"charges": "+1/0", "above_valence_edge_in_hse06_ev": {"mean": 5.11, "standard_deviation": 0.4, "sites": 12}, "below_conduction_edge_in_hse06_ev": {"mean": 0.62, "standard_deviation": 0.33, "sites": 12}, "above_valence_edge_by_site_in_hse06_ev": [4.85, 5.41, 4.8, 4.72, 5.63, 4.67, 5.57, 5.37, 5.07, 4.71, 5.71, 4.79], "above_valence_edge_where_all_carriers_are_on_or_beside_the_defect_in_hse06_ev": {"mean": 5.35, "standard_deviation": 0.45, "sites": 4}, "above_valence_edge_in_r2scan_ev": {"mean": 4.32, "standard_deviation": 0.41, "sites": 12}, "notes_on_hse06": ["At 8 of the 12 sites a carrier lies mainly on the film's atoms beyond the defect's first neighbours at charge 0, in a trap that the film has anyway or that the defect made."]}, {"charges": "0/−1", "above_valence_edge_in_hse06_ev": {"mean": 2.83, "standard_deviation": 0.64, "sites": 12}, "below_conduction_edge_in_hse06_ev": {"mean": 2.9, "standard_deviation": 0.61, "sites": 12}, "above_valence_edge_by_site_in_hse06_ev": [3.21, 2.73, 2.83, 3.55, 2.59, 2.38, 3.68, 2.26, 3.49, 1.47, 2.58, 3.22], "above_valence_edge_where_all_carriers_are_on_or_beside_the_defect_in_hse06_ev": {"mean": 2.23, "standard_deviation": 0.53, "sites": 4}, "above_valence_edge_in_r2scan_ev": {"mean": 1.82, "standard_deviation": 0.62, "sites": 12}, "notes_on_hse06": ["At 8 of the 12 sites a carrier lies mainly on the film's atoms beyond the defect's first neighbours at charge 0, in a trap that the film has anyway or that the defect made."]}, {"charges": "+1/−1", "above_valence_edge_in_hse06_ev": {"mean": 3.97, "standard_deviation": 0.39, "sites": 12}, "below_conduction_edge_in_hse06_ev": {"mean": 1.76, "standard_deviation": 0.33, "sites": 12}, "above_valence_edge_by_site_in_hse06_ev": [4.03, 4.07, 3.82, 4.13, 4.11, 3.52, 4.62, 3.82, 4.28, 3.09, 4.15, 4.01], "above_valence_edge_in_r2scan_ev": {"mean": 3.07, "standard_deviation": 0.38, "sites": 12}}], "vertical_levels": [{"from_charge": "0", "to_charge": "+1", "above_valence_edge_in_hse06_ev": {"mean": 3.08, "standard_deviation": 0.14, "sites": 3}, "below_conduction_edge_in_hse06_ev": {"mean": 2.6, "standard_deviation": 0.07, "sites": 3}, "above_valence_edge_by_site_in_hse06_ev": [null, null, null, null, 3.21, null, null, null, null, 2.94, 3.07, null], "notes_on_hse06": ["At 9 of the 12 sites there is no value, as a carrier lay away from the defect, the orbital nearest the gap wasn't the defect's, the changed state wasn't found on it, or a calculation failed. The mean leaves such sites out."]}, {"from_charge": "0", "to_charge": "−1", "above_valence_edge_in_hse06_ev": {"mean": 5.14, "standard_deviation": 0.88, "sites": 2}, "below_conduction_edge_in_hse06_ev": {"mean": 0.57, "standard_deviation": 1.13, "sites": 2}, "above_valence_edge_by_site_in_hse06_ev": [null, null, null, null, null, null, null, 4.52, null, 5.76, null, null], "notes_on_hse06": ["At 10 of the 12 sites there is no value, as a carrier lay away from the defect, the orbital nearest the gap wasn't the defect's, the changed state wasn't found on it, or a calculation failed. The mean leaves such sites out.", "At 1 of the 12 sites it lies within the conduction band."]}, {"from_charge": "−1", "to_charge": "0", "above_valence_edge_in_hse06_ev": {"mean": 0.36, "standard_deviation": 0.32, "sites": 12}, "below_conduction_edge_in_hse06_ev": {"mean": 5.37, "standard_deviation": 0.36, "sites": 12}, "above_valence_edge_by_site_in_hse06_ev": [0.79, 0.08, 0.24, 0.61, 0.09, 0.13, 0.62, 0.16, 0.54, -0.01, 0.14, 0.96], "notes_on_hse06": ["At 1 of the 12 sites it lies within the valence band."]}], "u_by_charge_in_hse06_ev": {"0": {"mean": -3.13, "standard_deviation": 0.09, "sites": 4}}, "states_in_hse06": [{"charge": "+1", "sites_by_where_its_carriers_lie": {"on or beside the defect": 12}, "sites_where_it_is_the_lowest_of_the_charges_tried_somewhere_in_the_gap": 12, "sites_by_unpaired_electrons": {"0": 12}, "bonds_of_the_added_H": {"O": {"mean_number": 1.1, "mean_length_angstrom": 1.01}, "Hf": {"mean_number": 0.1, "mean_length_angstrom": 2.43}}, "formation_energy_in_hse06_ev": {"mean": -3.18, "standard_deviation": 0.39, "sites": 12}, "formation_energy_in_r2scan_ev": {"mean": -2.27, "standard_deviation": 0.39, "sites": 12}}, {"charge": "0", "sites_by_where_its_carriers_lie": {"some trapped elsewhere in the film": 8, "on or beside the defect": 4}, "sites_where_it_is_the_lowest_of_the_charges_tried_somewhere_in_the_gap": 0, "sites_by_unpaired_electrons": {"1": 12}, "sites_by_element_with_most_spin": {"Hf": 8, "H": 3, "Al": 1}, "the_guests_spin_and_bonds_are_of": "the 4 of these sites with no carrier elsewhere", "spin_on_the_added_H_where_the_state_has_unpaired_electrons": {"mean": 0.4, "standard_deviation": 0.24, "sites": 4}, "bonds_of_the_added_H": {"O": {"mean_number": 0.8, "mean_length_angstrom": 1.0}, "Hf": {"mean_number": 0.2, "mean_length_angstrom": 2.49}}, "formation_energy_in_hse06_ev": {"mean": 1.93, "standard_deviation": 0.33, "sites": 12}, "formation_energy_in_r2scan_ev": {"mean": 2.04, "standard_deviation": 0.27, "sites": 12}}, {"charge": "−1", "sites_where_it_is_the_lowest_of_the_charges_tried_somewhere_in_the_gap": 12, "sites_by_unpaired_electrons": {"0": 12}, "bonds_of_the_added_H": {"Al": {"mean_number": 1.1, "mean_length_angstrom": 1.69}, "Hf": {"mean_number": 0.8, "mean_length_angstrom": 2.04}}, "formation_energy_in_hse06_ev": {"mean": 4.76, "standard_deviation": 0.57, "sites": 12}, "formation_energy_in_r2scan_ev": {"mean": 3.86, "standard_deviation": 0.56, "sites": 12}}], "film": {"cells": 6, "atoms_in_a_cell": {"Al": 28, "Hf": 14, "O": 70}, "atoms_of_all_its_cells_by_number_of_bonds_in_r2scan": {"Al": {"4": 67, "5": 84, "6": 17}, "Hf": {"5": 4, "6": 35, "7": 39, "8": 6}, "O": {"2": 12, "3": 315, "4": 93}}, "density_in_r2scan_rvv10_g_per_cm3": 5.79, "static_dielectric_constant_in_r2scan": 13.41, "electronic_dielectric_constant_in_r2scan": 3.41, "gap_in_hse06_ev": 5.73, "gap_in_r2scan_ev": 4.59, "cells_found_to_trap_one_hole_stably_with_nothing_added_in_hse06": "6 of 6", "level_of_that_hole_above_valence_edge_in_hse06_ev": {"mean": 0.83, "standard_deviation": 0.22, "sites": 6}, "cells_found_to_trap_one_electron_stably_with_nothing_added_in_hse06": "6 of 6", "level_of_that_electron_above_valence_edge_in_hse06_ev": {"mean": 5.22, "standard_deviation": 0.3, "sites": 6}}, "run_times": ["a batch of r²SCAN relaxations in our DFT code, 217 runs (112 to 113 atoms): 14 to 2,209 s each on 16 vCPUs (AMD EPYC, Intel Xeon).", "a batch of r²SCAN single points in our DFT code, 6 runs (112 atoms): 10 to 14 s each on 16 vCPUs (AMD EPYC).", "a batch of HSE06 relaxations in our DFT code, 63 runs (2 to 113 atoms): 13 to 1,071 s each on 16 vCPUs (AMD EPYC).", "a batch of HSE06 single points in our DFT code, 18 runs (112 to 113 atoms): 27 to 493 s each on 16 vCPUs (AMD EPYC)."]}